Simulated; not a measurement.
{"material": "amorphous Si₄₄Al₂₅B₂₃Zn₈ oxide", "family": "silicate glasses and oxynitrides", "design": {"base": "Si", "second": "Al", "second_percent": 25, "third": "B", "third_percent": 23, "fourth": "Zn", "fourth_percent": 8, "nitrogen": 0}, "nominal_atomic_percent": {"Al": 9.33, "B": 8.58, "O": 62.69, "Si": 16.42, "Zn": 2.99}, "method": "One cell of this glass, which learned potentials quenched from the melt and DFT then relaxed. One cell's values scatter about the glass's. Springs kept the hot anions from pairing. So fast a quench leaves more disorder than a real glass has, and the composition may really crystallise or unmix. VASP then calculated the cells in r²SCAN+rVV10 at one k-point, without spin. A cell counts as relaxed if no force is over 0.15 eV/Å. A learned potential proposes how the ions follow a strain or a field, and directions in which it slides are pinned. That can leave one cell's modulus a fifth too high. The moduli are Voigt's averages, an upper bound. Neighbours are counted within 1.32 times the cation's usual distance to its three nearest anions, and their means are over the cations. The mean bond length averages each kind of bond's median. The formation energy is from the elements' crystals and molecules, whose runs had their own cutoff and k-meshes, with no correction. The electrons' responses are plain r²SCAN's. The spectrum is of independent electrons on a finer mesh, with the empty bands raised by HSE06's shift. Tauc's line is fitted where α is 30,000 to 200,000 per cm, and no gap is given where it ends well below the cells' lowest transitions. The index is at 633 nm, from ε∞ in a finite field, with that spectrum's dispersion.", "check_against_measurements": {"summary": "Against measurements on dense films and bulk glasses of oxides and oxynitrides, this method's mean error, and its root-mean-square error in a change, were: density 1% low and 5% (45 cases); Young's modulus 18% low and 21% (29 cases); index 1% high and 3% (34 cases); dielectric constant κ 3% low and 37% (76 cases); Tauc gap 13% low and 23% (31 cases, and 1 with no value). Over amorphous materials of all sorts, they were 1% high and 2% for 50 bond lengths, and 1% high and 13% for 53 coordination numbers. No formation energy or thermal conductivity was compared.", "properties": {"density": {"bar": "met", "least_change_taken_as_resolved": "12%"}, "Young's modulus": {"bar": "missed, with an error in a change of 21% (23% among films), against a bar of 11% and 64% for predicting no change", "least_change_taken_as_resolved": "26%"}, "refractive index": {"bar": "missed, with an error in a change of 4.1% among films, against a bar of 3.5% and 19% for predicting no change", "least_change_taken_as_resolved": "7%"}, "dielectric constant κ": {"bar": "missed, with an error in a change of 37% (45% among films), against a bar of 15% and 90% for predicting no change", "least_change_taken_as_resolved": "57%"}, "Tauc gap": {"bar": "missed, with an error in a change of 23%, against a bar of 9% and 39% for predicting no change", "least_change_taken_as_resolved": "26%"}, "mean bond length": {"bar": "missed, with an error in a change of 2.7% among films, against a bar of 2% and 22% for predicting no change", "least_change_taken_as_resolved": "4%"}, "mean coordination number": {"bar": "missed, with an error in a change of 13% (15% among films), against a bar of 10% and 69% for predicting no change", "least_change_taken_as_resolved": "17%"}}}, "atoms_in_the_cell": {"Al": 10, "B": 8, "O": 62, "Si": 16, "Zn": 3}, "density_g_per_cm3": 2.473, "youngs_modulus_gpa": 59.326, "mean_coordination": 3.838, "mean_bond_length_angstrom": 1.652, "formation_energy_ev_per_atom": -2.818, "bulk_modulus_gpa": 35.124, "shear_modulus_gpa": 24.344, "failures": [], "structure_from_the_learned_potential": {"cubic_cell_side_angstrom": 11.031, "positions_angstrom": {"Al": [[0.016, 6.816, 6.333], [1.953, 0.789, 0.171], [5.154, 2.184, 4.017], [3.511, 0.705, 5.681], [3.167, 8.869, 0.703], [2.776, 9.172, 3.857], [8.621, 4.818, 0.344], [3.609, 8.694, 6.535], [7.792, 7.932, 10.341], [6.953, 10.237, 7.499]], "B": [[10.626, 2.113, 10.126], [9.577, 6.45, 9.911], [1.107, 3.317, 8.429], [5.22, 9.704, 2.344], [6.819, 4.799, 6.248], [1.496, 7.266, 2.002], [1.258, 8.604, 7.949], [6.569, 6.513, 4.208]], "O": [[6.643, 5.512, 5.136], [9.147, 7.634, 9.111], [2.409, 9.348, 7.745], [8.174, 10.311, 4.192], [5.719, 10.265, 1.214], [0.104, 3.132, 9.327], [3.138, 1.042, 9.808], [0.164, 9.24, 8.49], [7.11, 0.999, 7.301], [8.934, 5.095, 9.504], [10.432, 1.079, 5.901], [10.906, 6.295, 10.237], [6.85, 1.021, 10.648], [6.53, 3.446, 6.244], [2.437, 1.399, 1.69], [9.167, 3.248, 7.413], [10.243, 3.553, 5.009], [9.249, 1.964, 10.139], [4.262, 5.216, 1.282], [3.695, 10.039, 5.401], [9.18, 1.651, 3.618], [6.555, 9.4, 6.05], [6.327, 7.415, 9.651], [1.279, 7.313, 7.533], [7.243, 3.163, 9.031], [0.99, 6.218, 5.043], [4.086, 8.717, 10.231], [2.089, 10.071, 0.115], [5.824, 9.519, 3.517], [6.533, 1.32, 3.474], [7.37, 7.624, 4.295], [0.811, 3.564, 7.127], [0.43, 6.475, 1.811], [1.655, 8.189, 2.902], [8.154, 0.22, 1.739], [7.818, 9.536, 10.862], [7.544, 3.504, 0.521], [2.445, 3.283, 8.751], [1.773, 4.794, 0.336], [9.911, 8.137, 6.507], [5.683, 6.351, 3.177], [5.682, 9.821, 8.593], [10.177, 4.398, 0.919], [0.373, 1.247, 10.741], [3.619, 5.933, 9.805], [4.898, 2.333, 8.214], [2.557, 7.188, 0.944], [5.044, 3.754, 3.386], [8.659, 10.005, 7.954], [4.476, 7.71, 7.716], [8.634, 6.613, 0.148], [3.096, 7.77, 5.097], [3.147, 5.612, 3.602], [5.101, 1.537, 5.756], [0.79, 1.965, 3.728], [2.804, 1.127, 7.193], [1.84, 10.636, 3.684], [3.901, 9.269, 2.297], [10.076, 5.5, 6.877], [3.292, 5.391, 6.259], [7.356, 5.297, 7.402], [3.411, 1.558, 4.091]], "Si": [[4.545, 5.174, 2.89], [10.443, 1.984, 4.568], [5.958, 2.14, 7.011], [10.394, 3.99, 6.534], [3.123, 5.692, 0.241], [7.977, 0.65, 3.286], [2.051, 1.108, 3.204], [7.043, 9.202, 4.545], [3.332, 1.96, 8.464], [5.173, 8.339, 9.066], [0.303, 5.435, 0.563], [9.718, 8.774, 7.949], [7.156, 10.766, 0.585], [2.592, 6.15, 5.038], [8.208, 4.258, 8.308], [7.702, 2.372, 10.416]], "Zn": [[3.262, 5.941, 8.007], [9.056, 1.122, 7.096], [3.014, 10.195, 9.344]]}}, "structure_relaxed_by_dft": {"cubic_cell_side_angstrom": 11.022, "positions_angstrom": {"Al": [[0.008, 6.813, 6.316], [1.948, 0.785, 0.178], [5.16, 2.18, 4.029], [3.512, 0.702, 5.682], [3.164, 8.848, 0.705], [2.779, 9.164, 3.856], [8.608, 4.814, 0.344], [3.606, 8.679, 6.53], [7.79, 7.921, 10.339], [6.941, 10.233, 7.5]], "B": [[10.61, 2.121, 10.131], [9.575, 6.441, 9.897], [1.101, 3.325, 8.427], [5.216, 9.701, 2.345], [6.799, 4.81, 6.249], [1.493, 7.25, 2.006], [1.257, 8.611, 7.935], [6.559, 6.515, 4.201]], "O": [[6.6, 5.528, 5.144], [9.144, 7.637, 9.105], [2.418, 9.348, 7.741], [8.181, 10.299, 4.188], [5.698, 10.273, 1.21], [0.093, 3.138, 9.32], [3.132, 1.044, 9.806], [0.164, 9.247, 8.481], [7.104, 1.0, 7.307], [8.931, 5.092, 9.495], [10.44, 1.074, 5.901], [10.906, 6.285, 10.231], [6.829, 1.025, 10.625], [6.512, 3.453, 6.244], [2.444, 1.409, 1.688], [9.153, 3.244, 7.402], [10.222, 3.548, 5.002], [9.231, 1.983, 10.152], [4.268, 5.195, 1.271], [3.692, 10.027, 5.4], [9.196, 1.636, 3.605], [6.552, 9.397, 6.049], [6.336, 7.401, 9.627], [1.273, 7.322, 7.505], [7.227, 3.167, 9.02], [0.982, 6.206, 5.03], [4.088, 8.691, 10.231], [2.095, 10.059, 0.122], [5.825, 9.526, 3.518], [6.542, 1.322, 3.496], [7.368, 7.621, 4.281], [0.805, 3.569, 7.122], [0.434, 6.45, 1.814], [1.662, 8.178, 2.901], [8.134, 0.224, 1.731], [7.793, 9.529, 10.841], [7.514, 3.515, 0.524], [2.443, 3.296, 8.75], [1.777, 4.77, 0.338], [9.9, 8.138, 6.498], [5.683, 6.346, 3.156], [5.659, 9.815, 8.583], [10.166, 4.376, 0.907], [0.373, 1.247, 10.734], [3.617, 5.915, 9.789], [4.891, 2.348, 8.218], [2.557, 7.167, 0.939], [5.049, 3.747, 3.388], [8.651, 10.013, 7.947], [4.47, 7.693, 7.705], [8.624, 6.604, 0.153], [3.092, 7.757, 5.092], [3.148, 5.611, 3.584], [5.103, 1.524, 5.763], [0.811, 1.98, 3.739], [2.802, 1.135, 7.191], [1.852, 10.634, 3.68], [3.903, 9.243, 2.3], [10.063, 5.501, 6.873], [3.288, 5.372, 6.241], [7.346, 5.303, 7.402], [3.426, 1.555, 4.092]], "Si": [[4.548, 5.165, 2.882], [10.446, 1.981, 4.564], [5.956, 2.145, 7.017], [10.378, 3.989, 6.527], [3.123, 5.676, 0.237], [7.981, 0.645, 3.284], [2.065, 1.12, 3.204], [7.044, 9.197, 4.542], [3.328, 1.967, 8.467], [5.169, 8.321, 9.057], [0.305, 5.411, 0.562], [9.708, 8.773, 7.945], [7.135, 10.764, 0.573], [2.585, 6.14, 5.023], [8.2, 4.257, 8.299], [7.678, 2.382, 10.41]], "Zn": [[3.286, 5.902, 7.992], [9.051, 1.081, 7.086], [3.026, 10.186, 9.342]]}}, "run_times": ["melt and quench on the learned potential PET-MAD-S 1.6 (with VASP's single points, to correct its pressure), 6 runs (99 to 102 atoms): 5,423 to 7,865 s each on 4 vCPUs (AMD EPYC).", "r²SCAN+rVV10 relaxation in VASP, 6 runs (99 to 102 atoms): 409 to 2,547 s each on 16 vCPUs (AMD EPYC, Intel Xeon).", "r²SCAN response to a field in VASP, 4 runs (99 to 102 atoms): 625 to 1,656 s each on 16 vCPUs (AMD EPYC, Intel Xeon).", "r²SCAN response to a field in VASP (again, by damped steps, as the Born charges had missed their sum rule), 2 runs (99 to 102 atoms): 1,829 to 2,831 s each on 16 vCPUs (AMD EPYC).", "r²SCAN+rVV10 force constants in VASP, 4 runs (99 to 102 atoms): 774 to 1,216 s each on 16 vCPUs (AMD EPYC, Intel Xeon).", "r²SCAN+rVV10 elastic constants in VASP, 6 runs (99 to 102 atoms): 857 to 2,034 s each on 16 vCPUs (AMD EPYC, Intel Xeon).", "HSE06 levels in VASP, 4 runs (99 to 102 atoms): 92 to 166 s each on 16 vCPUs (AMD EPYC, Intel Xeon).", "r²SCAN optical spectrum in VASP, 4 runs (99 to 102 atoms): 375 to 897 s each on 16 vCPUs (AMD EPYC)."]}